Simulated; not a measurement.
{"material": "Ag(111) on GaN(11−20) (wurtzite structure)", "family": "metal films on covalent crystals", "design": {"metal": "Ag(111)", "substrate": "GaN(11-20)"}, "interface": "Ag(111) on GaN(11−20) (wurtzite structure)", "metal_structure": "fcc", "model": "A clean film on a clean face, at 0 K. It is strained to a common cell with at least six of its atoms to a layer, and never to a smaller one or a multiple of that, even where the two lattices match, so it usually meets the face at many different sites. The work of adhesion is the work to part them, or twice the metal's surface energy if that is less. The contact angle follows from it by the Young–Dupré equation.", "method": "r²SCAN+rVV10 with PAW at 450 eV, in the DFT code. The learned potential PET-MAD searched for the face's reconstruction and the film's placing, and DFT relaxed the lowest that it found, with the ceramic's lower half held and the film's outer layers rigid. There is no dipole correction. Each material's crystal and surface energy, and an insulator's band edges, were calculated once beforehand, and aren't among this design's timed runs.", "check_against_measurements": {"summary": "This method failed its check. The work of adhesion was compared with published wetting, mostly read at second hand. Nearly all is of liquid drops, whose works were divided by 0.78, the median ratio of the liquids' measured tensions to the calculated surface energies. On 27 pairs, changes were 0.65 J/m² off, where 0.45 was allowed and predicting none gives 0.61, and the values were 0.7 J/m² too high on average, perhaps because the measured faces were oxidised. Changes of metal on one crystal were 0.44 off, against 0.70, and changes of crystal 0.92, against 0.36. The angle was not scored, and the height and the barrier are unchecked. Only six of the listed crystals were compared, and no film of Sb, Bi or a compound.", "properties": {}}, "known_limit": "The work to part is the strained film's, while the metal's surface energy is the unstrained one. The contact angle, the cap on the work of adhesion and any interface energy therefore mix the two, and may be biased where the strain changes the film's area by over 5%, as it does in this cell. The size of that bias wasn't calculated.", "work_of_adhesion_J_per_m2": 1.23, "work_to_part_J_per_m2": 1.23, "work_to_part_before_sides_relax_J_per_m2": 1.52, "work_to_part_by_PET_MAD_J_per_m2": 0.8, "given_back_as_sides_relax_J_per_m2": {"film": 0.08, "ceramic": 0.21}, "contact_angle_degrees": 90, "metal_surface_energy_J_per_m2": 1.24, "ceramic_surface_energy_mean_of_both_faces_J_per_m2": 2.18, "first_layer_above_highest_ceramic_atom_angstrom": 2.19, "first_layer_to_nearest_ceramic_atom": {"Ag–Ga": {"least_angstrom": 2.54, "mean_angstrom": 2.79, "film_atoms": 15, "film_atoms_near_the_least": 10, "near_means_within_angstrom": 0.35}, "Ag–N": {"least_angstrom": 2.32, "mean_angstrom": 2.74, "film_atoms": 15, "film_atoms_near_the_least": 8, "near_means_within_angstrom": 0.35}}, "in_the_top_angstrom_of_a_cell_of_the_bare_face": "2 N and 2 Ga", "area_angstrom2": 113.8, "film_principal_strains": [0.0652, -0.0094], "angle_as_laid_between_film_shortest_in_plane_bond_and_face_shortest_repeat_degrees": 14.9, "k_mesh": [3, 3, 1], "electron_barrier_with_HSE06_edges_eV": 1.27, "ceramic_HSE06_gap_on_its_mesh_eV": 3.25, "barrier_range_over_the_middle_atoms_eV": 0.11, "barrier_definition": "The bulk's HSE06 conduction edge, lined up on the electrostatic potential at the slab's middle atoms, less the slab's r²SCAN+rVV10 Fermi level. The range is the span of those atoms' line-ups. That span is between single sites of a thin, relaxed slab, and isn't the mean's error. In 173 test designs the innermost atoms alone moved the mean by at most about 0.25 eV.", "bulk_HSE06_and_r2SCAN_edges_seconds_on_16_CPUs": 12, "structure_relaxed_by_PET_MAD": {"cell_angstrom": [[0.0, 10.345, 0.0], [-11.003, 0.0, 0.0], [0.0, 0.0, 28.226]], "elements": ["Ga", "Ga", "Ga", "Ga", "Ga", "Ga", "Ga", "Ga", "N", "N", "N", "N", "N", "N", "N", "N", "Ga", "Ga", "Ga", "Ga", "N", "N", "N", "N", "Ga", "Ga", "Ga", "Ga", "N", "N", "N", "N", "Ga", "Ga", "Ga", "Ga", "Ga", "Ga", "Ga", "Ga", "N", "N", "N", "N", "N", "N", "N", "N", "Ga", "Ga", "Ga", "Ga", "Ga", "Ga", "Ga", "Ga", "N", "N", "N", "N", "N", "N", "N", "N", "Ga", "Ga", "Ga", "Ga", "Ga", "Ga", "Ga", "Ga", "N", "N", "N", "N", "N", "N", "N", "N", "Ga", "Ga", "Ga", "Ga", "N", "N", "N", "N", "Ga", "Ga", "Ga", "Ga", "N", "N", "N", "N", "Ag", "Ag", "Ag", "Ag", "Ag", "Ag", "Ag", "Ag", "Ag", "Ag", "Ag", "Ag", "Ag", "Ag", "Ag", "Ag", "Ag", "Ag", "Ag", "Ag", "Ag", "Ag", "Ag", "Ag", "Ag", "Ag", "Ag", "Ag", "Ag", "Ag", "Ag", "Ag", "Ag", "Ag", "Ag", "Ag", "Ag", "Ag", "Ag", "Ag", "Ag", "Ag", "Ag", "Ag", "Ag", "Ag", "Ag", "Ag", "Ag", "Ag", "Ag", "Ag", "Ag", "Ag", "Ag", "Ag", "Ag", "Ag", "Ag", "Ag"], "positions_angstrom": [[-3.49, 5.05, 5.707], [-8.991, 5.05, 5.707], [-3.49, 10.222, 5.707], [-8.991, 10.222, 5.707], [-2.012, 2.463, 5.707], [-7.513, 2.463, 5.707], [-2.012, 7.636, 5.707], [-7.513, 7.636, 5.707], [-3.68, 3.239, 5.5], [-9.181, 3.239, 5.5], [-3.68, 8.412, 5.5], [-9.181, 8.412, 5.5], [-1.822, 0.653, 5.5], [-7.324, 0.653, 5.5], [-1.822, 5.825, 5.5], [-7.324, 5.825, 5.5], [-4.595, 2.587, 7.051], [-10.097, 2.587, 7.051], [-4.595, 7.76, 7.051], [-10.097, 7.76, 7.051], [-4.59, 0.642, 7.08], [-10.091, 0.642, 7.08], [-4.59, 5.815, 7.08], [-10.091, 5.815, 7.08], [-0.906, 5.174, 7.051], [-6.408, 5.174, 7.051], [-0.906, 0.001, 7.051], [-6.408, 0.001, 7.051], [-0.912, 3.228, 7.08], [-6.413, 3.228, 7.08], [-0.912, 8.401, 7.08], [-6.413, 8.401, 7.08], [-3.668, 5.164, 8.689], [-9.169, 5.164, 8.689], [-3.668, 10.337, 8.689], [-9.169, 10.337, 8.689], [-1.834, 2.578, 8.689], [-7.335, 2.578, 8.689], [-1.834, 7.751, 8.689], [-7.335, 7.751, 8.689], [-3.668, 3.215, 8.689], [-9.169, 3.215, 8.689], [-3.668, 8.388, 8.689], [-9.169, 8.388, 8.689], [-1.834, 0.629, 8.689], [-7.335, 0.629, 8.689], [-1.834, 5.802, 8.689], [-7.335, 5.802, 8.689], [-0.91, 5.165, 10.258], [-6.421, 5.171, 10.276], [-0.913, 10.335, 10.263], [-6.418, 10.336, 10.262], [-4.595, 2.579, 10.26], [-10.089, 2.579, 10.262], [-4.588, 7.757, 10.269], [-10.081, 7.747, 10.265], [-0.922, 3.214, 10.282], [-6.431, 3.219, 10.292], [-0.916, 8.385, 10.28], [-6.425, 8.385, 10.29], [-4.582, 0.628, 10.282], [-10.082, 0.629, 10.283], [-4.585, 5.806, 10.281], [-10.074, 5.795, 10.297], [-3.674, 5.18, 11.884], [-9.157, 5.168, 11.917], [-3.658, -0.005, 11.888], [-9.167, -0.01, 11.885], [-1.854, 2.576, 11.874], [-7.348, 2.59, 11.901], [-1.839, 7.757, 11.883], [-7.326, 7.757, 11.914], [-3.668, 3.239, 11.868], [-9.174, 3.224, 11.889], [-3.657, 8.398, 11.883], [-9.148, 8.394, 11.876], [-1.84, 0.637, 11.876], [-7.354, 0.648, 11.868], [-1.851, 5.816, 11.862], [-7.33, 5.808, 11.911], [-4.672, 2.558, 13.343], [-10.181, 2.52, 13.353], [-4.629, 7.722, 13.405], [-10.152, 7.701, 13.348], [-4.597, 0.686, 13.406], [-10.095, 0.634, 13.448], [-4.561, 5.823, 13.472], [-10.095, 5.818, 13.478], [-0.858, 5.119, 13.327], [-6.344, 5.125, 13.426], [-0.864, 10.288, 13.378], [-6.334, 10.316, 13.333], [-0.945, 3.234, 13.44], [-6.449, 3.226, 13.495], [-0.896, 8.405, 13.417], [-6.388, 8.436, 13.451], [-13.197, 13.41, 15.448], [-12.571, 10.699, 15.873], [-11.945, 18.268, 15.69], [-11.021, 15.566, 15.828], [-16.086, 14.091, 15.805], [-15.35, 11.31, 15.698], [-14.764, 8.566, 15.81], [-14.047, 16.156, 15.457], [-19.148, 14.83, 15.64], [-18.335, 12.096, 15.527], [-17.745, 9.255, 15.745], [-17.05, 16.833, 15.812], [-10.253, 12.804, 15.93], [-20.517, 10.042, 15.529], [-19.9, 17.594, 15.733], [-12.747, 15.048, 17.938], [-11.961, 12.325, 18.095], [-11.167, 9.561, 18.017], [-10.529, 17.172, 18.074], [-15.599, 15.76, 18.054], [-14.817, 12.969, 17.985], [-14.187, 10.202, 18.108], [-13.414, 17.782, 18.034], [-18.601, 16.437, 18.068], [-17.824, 13.686, 18.028], [-17.081, 10.942, 17.965], [-16.402, 18.507, 18.079], [-20.729, 14.418, 18.103], [-19.941, 11.601, 18.036], [-19.33, 8.864, 18.025], [-12.123, 16.693, 20.374], [-11.389, 13.934, 20.374], [-10.656, 11.176, 20.374], [-9.922, 8.417, 20.374], [-15.057, 17.383, 20.374], [-14.323, 14.624, 20.374], [-13.59, 11.865, 20.374], [-12.856, 9.106, 20.374], [-17.991, 18.073, 20.374], [-17.257, 15.314, 20.374], [-16.524, 12.555, 20.374], [-15.79, 9.796, 20.374], [-20.191, 16.003, 20.374], [-19.458, 13.245, 20.374], [-18.724, 10.486, 20.374], [-13.101, 13.475, 22.726], [-12.367, 10.716, 22.726], [-11.634, 18.302, 22.726], [-10.9, 15.544, 22.726], [-16.035, 14.164, 22.726], [-15.301, 11.406, 22.726], [-14.568, 8.647, 22.726], [-13.834, 16.233, 22.726], [-18.969, 14.854, 22.726], [-18.235, 12.095, 22.726], [-17.502, 9.336, 22.726], [-16.768, 16.923, 22.726], [-10.166, 12.785, 22.726], [-20.436, 10.026, 22.726], [-19.702, 17.613, 22.726]]}, "structure_relaxed_by_DFT": {"cell_angstrom": [[0.0, 10.345, 0.0], [-11.003, 0.0, 0.0], [0.0, 0.0, 28.226]], "elements": ["Ga", "Ga", "Ga", "Ga", "Ga", "Ga", "Ga", "Ga", "N", "N", "N", "N", "N", "N", "N", "N", "Ga", "Ga", "Ga", "Ga", "N", "N", "N", "N", "Ga", "Ga", "Ga", "Ga", "N", "N", "N", "N", "Ga", "Ga", "Ga", "Ga", "Ga", "Ga", "Ga", "Ga", "N", "N", "N", "N", "N", "N", "N", "N", "Ga", "Ga", "Ga", "Ga", "Ga", "Ga", "Ga", "Ga", "N", "N", "N", "N", "N", "N", "N", "N", "Ga", "Ga", "Ga", "Ga", "Ga", "Ga", "Ga", "Ga", "N", "N", "N", "N", "N", "N", "N", "N", "Ga", "Ga", "Ga", "Ga", "N", "N", "N", "N", "Ga", "Ga", "Ga", "Ga", "N", "N", "N", "N", "Ag", "Ag", "Ag", "Ag", "Ag", "Ag", "Ag", "Ag", "Ag", "Ag", "Ag", "Ag", "Ag", "Ag", "Ag", "Ag", "Ag", "Ag", "Ag", "Ag", "Ag", "Ag", "Ag", "Ag", "Ag", "Ag", "Ag", "Ag", "Ag", "Ag", "Ag", "Ag", "Ag", "Ag", "Ag", "Ag", "Ag", "Ag", "Ag", "Ag", "Ag", "Ag", "Ag", "Ag", "Ag", "Ag", "Ag", "Ag", "Ag", "Ag", "Ag", "Ag", "Ag", "Ag", "Ag", "Ag", "Ag", "Ag", "Ag", "Ag"], "positions_angstrom": [[-3.49, 5.05, 5.707], [-8.991, 5.05, 5.707], [-3.49, 10.222, 5.707], [-8.991, 10.222, 5.707], [-2.012, 2.463, 5.707], [-7.513, 2.463, 5.707], [-2.012, 7.636, 5.707], [-7.513, 7.636, 5.707], [-3.68, 3.239, 5.5], [-9.181, 3.239, 5.5], [-3.68, 8.412, 5.5], [-9.181, 8.412, 5.5], [-1.822, 0.653, 5.5], [-7.324, 0.653, 5.5], [-1.822, 5.825, 5.5], [-7.324, 5.825, 5.5], [-4.595, 2.587, 7.051], [-10.097, 2.587, 7.051], [-4.595, 7.76, 7.051], [-10.097, 7.76, 7.051], [-4.59, 0.642, 7.08], [-10.091, 0.642, 7.08], [-4.59, 5.815, 7.08], [-10.091, 5.815, 7.08], [-0.906, 5.174, 7.051], [-6.408, 5.174, 7.051], [-0.906, 0.001, 7.051], [-6.408, 0.001, 7.051], [-0.912, 3.228, 7.08], [-6.413, 3.228, 7.08], [-0.912, 8.401, 7.08], [-6.413, 8.401, 7.08], [-3.668, 5.164, 8.689], [-9.169, 5.164, 8.689], [-3.668, 10.337, 8.689], [-9.169, 10.337, 8.689], [-1.834, 2.578, 8.689], [-7.335, 2.578, 8.689], [-1.834, 7.751, 8.689], [-7.335, 7.751, 8.689], [-3.668, 3.215, 8.689], [-9.169, 3.215, 8.689], [-3.668, 8.388, 8.689], [-9.169, 8.388, 8.689], [-1.834, 0.629, 8.689], [-7.335, 0.629, 8.689], [-1.834, 5.802, 8.689], [-7.335, 5.802, 8.689], [-0.914, 5.164, 10.263], [-6.429, 5.17, 10.283], [-0.914, 10.329, 10.26], [-6.419, 10.329, 10.263], [-4.597, 2.573, 10.26], [-10.09, 2.576, 10.262], [-4.589, 7.752, 10.272], [-10.082, 7.744, 10.272], [-0.918, 3.216, 10.265], [-6.427, 3.22, 10.275], [-0.913, 8.384, 10.267], [-6.422, 8.383, 10.276], [-4.587, 0.626, 10.267], [-10.088, 0.628, 10.268], [-4.597, 5.806, 10.261], [-10.082, 5.797, 10.278], [-3.691, 5.173, 11.868], [-9.173, 5.166, 11.907], [-3.662, -0.016, 11.878], [-9.167, -0.017, 11.873], [-1.857, 2.572, 11.857], [-7.348, 2.585, 11.881], [-1.839, 7.749, 11.875], [-7.327, 7.748, 11.908], [-3.668, 3.237, 11.849], [-9.171, 3.225, 11.869], [-3.655, 8.392, 11.872], [-9.145, 8.391, 11.867], [-1.85, 0.636, 11.852], [-7.361, 0.648, 11.848], [-1.871, 5.814, 11.844], [-7.344, 5.802, 11.902], [-4.653, 2.566, 13.346], [-10.178, 2.528, 13.34], [-4.623, 7.709, 13.407], [-10.122, 7.713, 13.385], [-4.611, 0.693, 13.364], [-10.105, 0.641, 13.406], [-4.595, 5.811, 13.426], [-10.142, 5.822, 13.419], [-0.909, 5.125, 13.341], [-6.397, 5.121, 13.46], [-0.864, 10.289, 13.348], [-6.349, 10.329, 13.331], [-0.94, 3.236, 13.392], [-6.446, 3.207, 13.46], [-0.875, 8.415, 13.372], [-6.37, 8.446, 13.405], [-13.17, 13.443, 15.421], [-12.539, 10.73, 15.815], [-11.939, 18.288, 15.638], [-10.968, 15.574, 15.77], [-16.013, 14.125, 15.747], [-15.303, 11.325, 15.641], [-14.749, 8.581, 15.742], [-13.982, 16.189, 15.396], [-19.126, 14.858, 15.601], [-18.311, 12.115, 15.435], [-17.74, 9.266, 15.697], [-17.031, 16.858, 15.757], [-10.2, 12.815, 15.882], [-20.521, 10.049, 15.495], [-19.857, 17.625, 15.681], [-12.722, 15.065, 17.862], [-11.93, 12.34, 18.0], [-11.156, 9.581, 17.931], [-10.518, 17.196, 17.976], [-15.584, 15.775, 17.967], [-14.796, 12.975, 17.913], [-14.165, 10.206, 18.012], [-13.417, 17.787, 17.95], [-18.583, 16.441, 17.98], [-17.789, 13.697, 17.931], [-17.064, 10.955, 17.87], [-16.376, 18.518, 17.983], [-20.706, 14.429, 18.015], [-19.904, 11.612, 17.951], [-19.322, 8.873, 17.95], [-12.112, 16.691, 20.24], [-11.379, 13.933, 20.24], [-10.645, 11.174, 20.24], [-9.912, 8.415, 20.24], [-15.046, 17.381, 20.24], [-14.313, 14.622, 20.24], [-13.579, 11.864, 20.24], [-12.846, 9.105, 20.24], [-17.981, 18.071, 20.24], [-17.247, 15.312, 20.24], [-16.514, 12.553, 20.24], [-15.78, 9.794, 20.24], [-20.181, 16.002, 20.24], [-19.448, 13.243, 20.24], [-18.714, 10.484, 20.24], [-13.09, 13.473, 22.592], [-12.357, 10.714, 22.592], [-11.623, 18.301, 22.592], [-10.89, 15.542, 22.592], [-16.024, 14.162, 22.592], [-15.291, 11.404, 22.592], [-14.557, 8.645, 22.592], [-13.824, 16.232, 22.592], [-18.959, 14.852, 22.592], [-18.225, 12.093, 22.592], [-17.492, 9.335, 22.592], [-16.758, 16.921, 22.592], [-10.156, 12.783, 22.592], [-20.426, 10.024, 22.592], [-19.692, 17.611, 22.592]]}, "run_times": ["search of a film's placings with PET-MAD (156 atoms): 43 s on 16 vCPUs (AMD EPYC).", "r²SCAN+rVV10 relaxation of a slab, 5 runs (60 to 156 atoms): 91 to 1,084 s each on 16 vCPUs (AMD EPYC, Intel Xeon).", "r²SCAN+rVV10 levels of a slab (156 atoms): 244 s on 16 vCPUs (Intel Xeon)."]}